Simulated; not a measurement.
{"property": "charge levels of a point defect", "host": "zinc-blende GaAs", "formula": "GaAs", "space_group": "F-43m", "defect": "Si on a site of As", "symbol": "Si_As", "method": "The defects' values and the gaps are calculated by DFT, and not measured. The main ones are the hybrid HSE06's, with r²SCAN's beside them where those were obtained. The program is the DFT code, a plane-wave PAW code, at 420 eV, with one mean-value k-point in each supercell. In every functional the cell is held at r²SCAN's lattice, and the host's sites and the distances between them are r²SCAN's. At each charge r²SCAN relaxed many starts in the small cell (sites, bonds made or broken, spins and random moves), and the best of those in the main cell. HSE06 then relaxed the best few at the charges that might be stable, with further starts where a carrier might settle on one atom. In the main cell the lowest states' energies add r²SCAN's change from that k-point to a 2×2×2 mesh. Charged cells have Kumagai and Oba's correction (Phys. Rev. B 89, 195205), by our own code, with the static permittivity. Band edges are the perfect crystal's in the same functional, a hybrid's from a coarse mesh plus r²SCAN's change to a fine one, and they aren't shifted to the measured gap. As a check of the size, r²SCAN's lowest structures were relaxed again in the large cell. There is no spin–orbit coupling, dispersion term or vibrational energy. Each run's spin is collinear and fixed. Open shells with no net spin were tried only on dangling bonds in a covalent crystal, or where some moments had turned over by themselves. Holes on separate anions were mostly tried only with parallel spins, so their net spin is undecided.", "known_error": "Against 60 measured levels of pairs, most of them in Si and none a deep one in an oxide, this method's HSE06 missed by 0.09 eV on average and by at most 0.42, so close levels or spins may be in the wrong order, and 14 of the 60 came out metastable or at or beyond a band's edge. Against 18 measured binding energies HSE06 missed by 0.21 eV on average and by at most 0.74, nearly always binding too strongly. Other functionals' values weren't checked against measurements. Levels in wide-gap oxides and nitrides are probably less sure, since they move with the share of exact exchange. The large cell moved about 95% of r²SCAN's levels and bindings by 0.09 eV or less, though it tends to move a layered host's further. Searching 61 defects again, with three times the random moves, found a lower state in HSE06 for 5 of them, by 0.2 to 0.5 eV, and at 7 of 183 stable charges.", "definitions": "Each charge has the lowest sites, shape and spin that were found for it, so a level may join states on unlike sites. Levels are thermodynamic. Stable charges, structures and unlabelled values are HSE06's. A level at or just beyond an edge is of a localised state, and may lie inside the real gap, above all where HSE06's is too narrow. Another functional's values are for the same charges, from its own valence band, and may lie outside its own gap. They're left out where no such state was obtained in it, or its lowest isn't counted. A state isn't counted if a carrier has over 30% of its weight spread on the far half of the atoms, so shallow, hydrogen-like levels are missing, and such a donor or acceptor shows as charged across the gap. Nor is one in which the host breaks down at an extreme charge, by joining its anions with more holes than the parts bring or by further atoms leaving their sites, though most that have a milder charge's shape do count, as do most pairs with v_O at +2. Such states weren't searched in full. A state's energy is its cell's less the perfect cell's, with its electrons exchanged at the valence band's top and no reservoir for its atoms. Its nearest atoms are in Å from its middle. An atom's moment is the spin in its share of the cell, which can be a neighbour's dangling bond's. A small v is a vacancy.", "notes_with_values_in_HSE06_unless_they_name_another_method": [], "band_gap_eV": {"HSE06": 1.35, "r2SCAN": 0.96}, "stable_charges_in_HSE06": [-1], "charge_transition_levels": [], "states": [{"method": "HSE06, with r²SCAN's change to the finer mesh in its energy", "charge": -1, "stable_for_fermi_levels_eV": [0.0, 1.35], "net_spin_μB": 0, "structure": "One Si lies on a 4-fold site of As, with 4 Ga at 2.37 to 2.38 Å.", "energy_eV": {"HSE06": 4222.916}, "of_which_Kumagai_Oba_correction_eV": 0.109, "nearest_atoms": ["Si 0.00 0.00 0.00", "Ga 1.38 1.37 -1.36", "Ga -1.37 1.37 1.38", "Ga -1.37 -1.38 -1.37", "Ga 1.37 -1.37 1.37"]}], "search": {"charges_tried": [-3, -2, -1, 0, 1], "r2SCAN_relaxations_in_the_small_cell": 135, "r2SCAN_relaxations_in_the_main_cell": 5, "HSE06_relaxations": 1}, "host_crystal": {"lattice": "relaxed in r²SCAN", "primitive_cell_Å": ["2.8335 -2.8335 0.0000", "-2.8335 0.0000 -2.8333", "2.8335 2.8335 0.0000"], "atoms_Å": ["Ga 0.0000 0.0000 0.0000", "As 1.4167 -1.4167 -1.4167"], "static_permittivity_in_r2SCAN_xx_yy_zz": [13.6, 13.6, 13.6], "supercells": {"small": {"atoms": 64, "nearest_image_Å": 11.3}, "main": {"atoms": 216, "nearest_image_Å": 17.0, "matrix": [[3, 6, 3], [3, 0, 3], [3, 0, -3]], "k_point": [0.23, -0.23, -0.25]}, "large": {"atoms": 440, "nearest_image_Å": 23.7}}}, "run_times": ["search of many r²SCAN relaxations, four at a time, in the small cell, 5 runs (64 atoms): 520 to 1,311 s each on 16 vCPUs (AMD EPYC).", "r²SCAN relaxation, in the main cell: 72 s on 32 vCPUs (AMD EPYC).", "r²SCAN relaxation, in the main cell, 5 runs: 6 to 11 s each on one H100.", "HSE06 band edges, in the primitive cell (2 atoms): 15 s on 32 vCPUs (AMD EPYC).", "r²SCAN band edges, in the primitive cell, 2 runs (2 atoms): 6 to 25 s each on 32 vCPUs (AMD EPYC).", "HSE06 relaxation, in the main cell, 2 runs: 16 to 18 s each on one H100.", "r²SCAN single point, in the main cell on 2×2×2 k-points: 273 s on 32 vCPUs (AMD EPYC).", "r²SCAN single point, in the main cell on 2×2×2 k-points, 2 runs: 11 s each on one H100.", "r²SCAN single point, in the main cell: 6 s on one H100.", "r²SCAN relaxation, in the large cell, 2 runs: 14 to 18 s each on one H100."]}